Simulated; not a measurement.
{"formula": "C18H14N4O2", "space_group": "P-1", "property": "relaxed structure and formation energy", "method": {"name": "r²SCAN+rVV10", "program": "dft", "known_error": "On molecular and organic crystals with hydrogen in our tests, none with a Hubbard U, it put 14 formation energies 0.1 eV per atom below their measured enthalpies, and made volumes 5% too small, on average. Its competing phases and elements may have used any of our builds. Put on one zero, their energies agreed within 0.13 meV per atom in nine of ten, but about one magnetic run in fifty ended in another state."}, "notes": ["The hull is built from a list of measured and predicted phases of these elements, in the same method. Most of those were relaxed by a learned potential and then loosely by DFT, which in a few left the potential's cell as it was.", "The formation energy leaves out zero-point energy, which matters with so much hydrogen, and in our tests those of compounds rich in N–H bonds lay 0.06 to 0.19 eV per atom below their measured enthalpies.", "The cohesive energy is relative to free atoms, and not to free molecules.", "An organic compound can lie far above the hull and still keep, since its bonds change only over high barriers.", "The groups are judged by their atoms' distances, and leave out bonds to metals.", "A label such as C1 counts that element's sites, in the structure's order.", "The formation energy is relative to graphite, H₂ molecules, O₂ molecules and N₂ molecules.", "Our list of phases has no other structure of this formula, so none was compared.", "In a crystal of molecules, the gap in r²SCAN+rVV10 was typically 35 to 45% narrower than by G₀W₀ in our tests."], "values": {"formation_energy_eV_per_atom": -0.114, "energy_above_hull_meV_per_atom": 193, "cohesive_energy_eV_per_atom": 5.28, "band_gap_eV": 3.09, "gap_is_direct": false, "least_direct_gap_eV": 3.14, "density_g_per_cm3": 1.53, "volume_Å3_per_atom": 9.1, "magnetic_order": "none", "covalent_groups_of_non_metals_per_formula_unit": {"C18H14N4O2": 1}, "dimensions_of_bonding": 0, "is_polar": false, "nearest_neighbours_Å": {"H–N": 1.03, "C–H": 1.08, "C–O": 1.23, "C–N": 1.34, "C–C": 1.39}, "neighbours": {"C1": "3 C (1 at 1.39, 1 at 1.40 and 1 at 1.49 Å)", "C2": "1 O at 1.23 Å, 1 N at 1.36 Å and 1 C at 1.49 Å", "C3, C4, C5, C8 and C9": "1 H at 1.08 to 1.09 Å and 2 C at 1.39 to 1.40 Å (C–C–C 118 to 121°)", "C6": "1 H at 1.09 Å, 1 N at 1.34 Å and 1 C at 1.39 Å (N–C–C 124°)", "C7": "2 N at 1.34 and 1.39 Å and 1 C at 1.40 Å", "H1, H2, H3, H4, H6 and H7": "1 C at 1.08 to 1.09 Å", "H5": "1 N at 1.03 Å, facing 1 N at 2.08 Å (N–H···N 162°)", "O": "1 C at 1.23 Å", "N1": "1 H at 1.03 Å and 2 C at 1.36 and 1.39 Å (C–N–C 128°)", "N2": "2 C at 1.34 Å (118° apart)"}, "lowest_mixture_of_other_formulas": [{"formula": "C", "share_of_atoms": 0.461}, {"formula": "NH3", "space_group": "P2_13", "share_of_atoms": 0.21, "formation_energy_eV_per_atom": -0.365, "structure_is_from": "the Materials Project"}, {"formula": "NH3·H2O", "space_group": "Pbca", "share_of_atoms": 0.184, "formation_energy_eV_per_atom": -0.675}, {"formula": "NH4CH2O2N", "space_group": "Ibam", "share_of_atoms": 0.145, "formation_energy_eV_per_atom": -0.731, "structure_is_from": "the Materials Project"}], "energy_above_that_mixture_meV_per_atom": 193}, "measured": ["Measured at 298 K: a = 5.790 Å, b = 7.832 Å, c = 8.846 Å, α = 82.91°, β = 74.08° and γ = 73.69° (Tsai et al., Acta Crystallographica E, 2011; COD 2228719). The relaxed volume is 6.5% smaller. In the measured cell, the relaxed fractional coordinates put every atom but H within 0.09 Å of its measured place, and every H within 0.24 Å. A measured place of H is often rough, above all where it was found with X-rays, which hardly see H and put it too near the atom that it is bonded to.", "Measured: volume 9.73 Å³/atom (298 K, diffraction).", "Measured: volume 9.62 Å³/atom (293 K, diffraction)."], "structure": {"cell": {"a": 5.709, "b": 7.596, "c": 8.685, "alpha": 81.65, "beta": 75.22, "gamma": 72.13}, "sites": [["C", "2i", 0.0266, 0.4345, 0.3533], ["C", "2i", 0.0438, 0.3571, 0.2013], ["C", "2i", 0.2105, 0.4698, 0.5629], ["C", "2i", 0.2384, 0.4037, 0.4168], ["C", "2i", 0.2498, 0.1498, 0.9039], ["C", "2i", 0.2923, 0.8044, 0.255], ["C", "2i", 0.3575, 0.2712, 0.9492], ["C", "2i", 0.3866, 0.0462, 0.7748], ["C", "2i", 0.3783, 0.933, 0.3059], ["H", "2i", 0.066, 0.1391, 0.9693], ["H", "2i", 0.1121, 0.7807, 0.3159], ["H", "2i", 0.2649, 1.0128, 0.4066], ["H", "2i", 0.3082, 0.9489, 0.7398], ["H", "2i", 0.3435, 0.4602, 0.1005], ["H", "2i", 0.3717, 0.4465, 0.6146], ["H", "2i", 0.4243, 0.3297, 0.3523], ["O", "2i", 0.1157, 0.714, 0.8116], ["N", "2i", 0.2514, 0.3696, 0.0851], ["N", "2i", 0.421, 0.702, 0.1315]], "relaxed_in": "r²SCAN+rVV10", "before_relaxation": {"source": "a measured one from the Crystallography Open Database", "space_group": "P-1", "cell": {"a": 5.79, "b": 7.832, "c": 8.846, "alpha": 82.91, "beta": 74.08, "gamma": 73.69}, "sites": [["C", "2i", 0.0284, 0.4324, 0.356], ["C", "2i", 0.0476, 0.3529, 0.2056], ["C", "2i", 0.203, 0.4695, 0.5632], ["C", "2i", 0.2324, 0.4017, 0.4197], ["C", "2i", 0.2488, 0.1498, 0.9091], ["C", "2i", 0.3035, 0.7992, 0.2563], ["C", "2i", 0.3565, 0.2685, 0.9521], ["C", "2i", 0.38, 0.0521, 0.7789], ["C", "2i", 0.3907, 0.9238, 0.3053], ["H", "2i", 0.0934, 0.1368, 0.9664], ["H", "2i", 0.1507, 0.7816, 0.3138], ["H", "2i", 0.2982, 0.99, 0.3924], ["H", "2i", 0.3147, 0.9704, 0.7477], ["H", "2i", 0.3305, 0.4389, 0.1018], ["H", "2i", 0.3391, 0.4491, 0.6057], ["H", "2i", 0.3876, 0.3359, 0.366], ["O", "2i", 0.1101, 0.7166, 0.8055], ["N", "2i", 0.2539, 0.3641, 0.0895], ["N", "2i", 0.4263, 0.7017, 0.1305]]}}, "notes_on_the_results": {"notes": ["DFT reaches this structure both by itself and after a learned potential has taken the relaxation's first steps. No distortion of lower symmetry was looked for, except any that an order of spins or orbitals brings, so the crystal may be unstable against one.", "Its volume ends 7% smaller than in the measured structure from which it began. The calculation leaves out thermal and zero-point expansion.", "The strongest bonds, judged by their lengths, form separate C₁₈H₁₄O₂N₄ groups, and the shortest contact between those is H–N at 2.08 Å. Between atoms other than H it is N–N at 3.08 Å.", "No moments survive from a start with parallel spins.", "The band gap is indirect, from the zone-boundary point k = (0.5, 0, 0) to the zone-boundary point k = (0.5, 0, 0.5). The least direct gap lies at the zone-boundary point k = (0.5, 0, 0.5). Here k is in the reciprocal axes of the conventional cell."]}, "run_times": {"relaxation_and_ground_state": ["The learned potential PET-MAD, first guess at the structure, which DFT may not use (38 atoms): 23 s on 4 vCPUs (Intel Xeon).", "r²SCAN+rVV10 single point, 2 runs (38 atoms, 32 k-points, spin-polarised): 12 to 14 s each on 16 vCPUs (AMD EPYC).", "r²SCAN+rVV10 relaxation, 4 runs (38 atoms): from 6 s (32 k-points, 2 steps) to 22 s (32 k-points, 14 steps) on 16 vCPUs (AMD EPYC), summing to 57 s.", "r²SCAN+rVV10 single point with band energies, 2 runs (38 atoms, 32 k-points): 5 s (bands at 14 k-points) and 13 s (bands at 114 k-points) on 16 vCPUs (AMD EPYC).", "Together these used 28 vCPU-minutes."]}}